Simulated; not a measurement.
{"formula": "Y3Ag8", "space_group": "C2/m", "property": "Bader charges", "method": {"name": "r²SCAN, with Bader's analysis of the density", "program": "our DFT code", "known_error": "In our tests on over 100 crystals, our DFT code's and VASP's mean charges of an element differed by 0.01 e in the median, and by about 0.3 e at most, in perchlorates, where our DFT code's match a calculation with all the electrons."}, "notes": ["Sites are numbered by element in the order of the structure's list, and are given only where an element's atoms differ by 0.05 e or more.", "A Bader charge is not an oxidation state: in a salt it's usually smaller, and in an alloy it also counts how the atoms share the space.", "Our own script averages the atoms' charges, and gives any maximum of the density on a bond between two like atoms of a non-metal or metalloid to those atoms.", "Electrons between the atoms, as in an electride, count as an atom's unless the density has a maximum there."], "values": {"mean_charges_e": {"Y": 1.69, "Ag": -0.63}, "charges_of_unlike_sites_e": {"Ag1": -0.6, "Ag2": -0.6, "Ag3": -0.78, "Ag4": -0.56}, "mean_basin_volumes_Å3": {"Y": 15.4, "Ag": 22.3}}, "structure": {"cell": {"a": 9.58, "b": 4.214, "c": 11.544, "beta": 105.47}, "sites": [["Y", "2a", 0, 0, 0], ["Y", "4i", 0.1097, 0, 0.6457], ["Ag", "4i", 0.1617, 0, 0.2698], ["Ag", "4i", 0.273, 0, 0.9079], ["Ag", "4i", 0.3672, 0, 0.5424], ["Ag", "4i", 0.4459, 0, 0.1762]], "relaxed_in": "r²SCAN", "starting_structure": "a calculated one from the Alexandria database"}, "ground_state": {"method": "r²SCAN", "program": "our DFT code", "energy_above_hull_meV_per_atom": 62, "magnetic_order": "none"}, "run_times": {"this_property": ["Our DFT code, r²SCAN single point with Bader charges (11 atoms, 432 k-points): 33 s on 16 vCPUs (Intel Xeon)."]}}